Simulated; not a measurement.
{"formula": "VO2", "space_group": "Pmma", "property": "core-level binding energy in X-ray photoemission", "of": {"line": "V 2p3/2"}, "method": {"name": "r²SCAN+U (U = 1 eV on V) without the valence electrons' spin–orbit coupling, with a core electron taken out of one atom in a supercell of 96 atoms, and the valence electrons relaxed (ΔSCF)", "program": "dft", "known_error": "We have set no line with a U against a measurement. Without one, r²SCAN's own energies in crystals with a gap were usually too high, by up to 1.3 eV for a 1s line and 3.8 for others."}, "notes": ["Counted from the valence band's top, an energy tells as much of that top as of the atom's charge, and a spectrum that is counted from the Fermi level would lie higher.", "Whether the hole leaves its atom in the same spin state wasn't checked.", "The sites of V are numbered as the structure lists them, and a value without a site is the mean over its atoms.", "The energies are the calculation's own, with no measured line to set their scale. In the supercell, the DFT code's search for a lower state of the electrons was off. Satellites, vibrations and surfaces are left out.", "The remaining notes are on the crystal's structure and ground state.", "r²SCAN+U can choose the wrong magnetic order, or give one to a crystal that really has none.", "A U can give moments to a compound with one d electron that really has none, as it does the metal SrVO₃, and VO₂, whose ions really pair."], "caution": "Some of these results are doubtful; see the notes after them.", "values": {"binding_energy_from_the_valence_band_top_eV": 515.71, "binding_energy_from_the_valence_band_top_by_site_eV": {"V1": 515.77, "V2": 515.65}, "counted_from": "the valence band's top"}, "structure": {"cell": {"a": 6.251, "b": 2.984, "c": 6.343}, "sites": [["V", "2e", 0.25, 0, 0.2241], ["V", "2f", 0.25, 0.5, 0.7272], ["O", "2e", 0.25, 0, 0.542], ["O", "2e", 0.25, 0, 0.9459], ["O", "4j", 0.0479, 0.5, 0.2467]], "relaxed_in": "r²SCAN+U (U = 1 eV on V)", "starting_structure": "a calculated one from the Materials Project"}, "ground_state": {"method": "r²SCAN+U", "program": "dft", "energy_above_hull_meV_per_atom": 8, "magnetic_order": "ferromagnetic"}, "notes_on_the_results": {"notes": ["The spins were started in the crystal's ferromagnetic order. The calculated moment on V, if it is real, would split the line into a multiplet. The hole's spin is lined up with it in the cheaper way, and only that one energy is given.", "The hole leaves the supercell charged. The DFT code adds 0.19 eV for its periodic images, with the electrons' permittivity of 9.9 to 11.5 that it gives in PBEsol+U.", "The DFT code warns that with a hole the electrons may not have ended in the intended state or in the lowest, so that energy is less sure.", "The remaining notes are on the crystal's structure and ground state.", "The crystal's relaxation began in space group P4_2/mnm with 6 atoms in the primitive cell, and didn't keep that symmetry.", "The crystal lies 8 meV per atom above another structure of this formula, one from our own calculations in space group P2_1/c."]}, "run_times": {"this_property": ["r²SCAN+U single point (24 atoms, 32 k-points, spin-polarised): 28 s on 4 vCPUs (AMD EPYC).", "r²SCAN+U single point (24 atoms, 128 k-points, spin-polarised): 12 s on 16 vCPUs (AMD EPYC).", "PBEsol+U DFPT permittivity and Born charges with their ground state (24 atoms, 128 k-points, 512-point k-mesh for the field's response in a reduced basis, spin-polarised): 7.0 min on 16 vCPUs (AMD EPYC).", "pydefect, image-charge correction: 2 s on 4 vCPUs (AMD EPYC).", "r²SCAN+U ΔSCF core-level binding energy from a ground state and a core-hole run, 2 runs (96 atoms, 8 k-points, spin-polarised): 3.8 to 4.0 min each on 16 vCPUs (AMD EPYC).", "r²SCAN single point (24 atoms, 32 k-points, spin-polarised): 37 s on 4 vCPUs (AMD EPYC).", "r²SCAN ΔSCF core-level binding energy from a ground state and a core-hole run, 2 runs (96 atoms, 32 k-points, spin-polarised): 10 min each on 16 vCPUs (AMD EPYC).", "Together these used 9.5 vCPU-hours."]}}